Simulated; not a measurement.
{"formula": "Ca4Ag3Bi8", "space_group": "P-4m2", "property": "relaxed structure and formation energy", "method": {"name": "r²SCAN+rVV10", "program": "our DFT code"}, "notes": ["A learned potential took the relaxation's first steps, and DFT finished it. No distortion of lower symmetry was looked for, except any that an order of spins or orbitals brings, so the crystal may be unstable against one.", "The values with spin–orbit coupling rest on a further run, with no atom moved. All the others leave it out. In our tests on six compounds, our DFT code and VASP differed by 0.01 eV per atom on average in the coupling's effect on the formation energy.", "The hull is built from a list of measured and predicted phases of these elements, in the same method. Most of those were relaxed by a learned potential and then loosely by DFT, which in a few left the potential's cell as it was.", "In our tests the cohesive energies of 22 transition metals missed by 0.4 eV per atom on average, and a compound carries its elements' errors in proportion.", "Without spin–orbit coupling, which lowers free atoms of Tl, Pb, Bi and Po, the cohesive energy is too high.", "The states at the Fermi level are averaged over about 0.1 eV.", "A label such as Ca1 counts that element's sites, in the structure's order.", "The formation energy is relative to fcc Ca, fcc Ag and rhombohedral Bi.", "Our list of phases has no other structure of this formula, so none was compared."], "values": {"formation_energy_eV_per_atom": -0.434, "energy_above_hull_meV_per_atom": 85, "cohesive_energy_eV_per_atom": 3.02, "band_gap_eV": 0.0, "states_at_fermi_level_per_eV_per_atom": 0.54, "unenhanced_sommerfeld_coefficient_mJ_per_K2_per_mol_of_atoms": 1.28, "density_g_per_cm3": 8.55, "volume_Å3_per_atom": 27.92, "magnetic_order": "none", "formation_energy_with_spin_orbit_eV_per_atom": -0.455, "band_gap_with_spin_orbit_eV": 0.0, "states_at_fermi_level_with_spin_orbit_per_eV_per_atom": 0.6, "dimensions_of_bonding": 3, "is_polar": false, "nearest_neighbours_Å": {"Ag–Bi": 2.83, "Ca–Ag": 3.18, "Bi–Bi": 3.27, "Ca–Bi": 3.31}, "neighbours": {"Ca1": "8 Bi (4 at 3.32, 2 at 3.48 and 2 at 3.52 Å) and 4 Ag at 3.33 Å [distorted cuboctahedron]", "Ca2": "2 Ag at 3.18 Å and 9 Bi at 3.31 to 3.81 Å", "Ag1 and Ag2": "4 Bi at 2.95 Å, 4 Ag at 3.27 Å and 4 Ca at 3.33 Å", "Ag3": "4 Bi at 2.83 Å and 4 Ca at 3.18 Å", "Bi1 and Bi2": "4 Bi at 3.27 Å and 4 Ca at 3.46 to 3.52 Å", "Bi3": "2 Ag at 2.83 Å (110° apart) and 5 Ca (4 at 3.31 and 1 at 3.81 Å)", "Bi4": "4 Ag at 2.95 Å and 4 Ca at 3.32 Å"}, "lowest_mixture_of_other_formulas": [{"formula": "CaAgBi", "space_group": "P6_3mc", "share_of_atoms": 0.6, "formation_energy_eV_per_atom": -0.65, "structure_is_from": "the Materials Project"}, {"formula": "CaBi2", "space_group": "Cmcm", "share_of_atoms": 0.2, "formation_energy_eV_per_atom": -0.641, "structure_is_from": "the Materials Project"}, {"formula": "Bi", "share_of_atoms": 0.2}], "energy_above_that_mixture_meV_per_atom": 85}, "structure": {"cell": {"a": 4.62, "c": 19.624}, "sites": [["Ca", "2g", 0, 0.5, 0.1223], ["Ca", "2g", 0, 0.5, 0.6112], ["Ag", "1a", 0, 0, 0], ["Ag", "1b", 0.5, 0.5, 0], ["Ag", "1c", 0.5, 0.5, 0.5], ["Bi", "2e", 0, 0, 0.2578], ["Bi", "2f", 0.5, 0.5, 0.2549], ["Bi", "2g", 0, 0.5, 0.417], ["Bi", "2g", 0, 0.5, 0.9065]], "relaxed_in": "r²SCAN+rVV10", "before_relaxation": {"source": "a calculated one from the Alexandria database", "space_group": "P-4m2", "cell": {"a": 4.711, "c": 19.514}, "sites": [["Ca", "2g", 0, 0.5, 0.121], ["Ca", "2g", 0, 0.5, 0.6096], ["Ag", "1a", 0, 0, 0], ["Ag", "1b", 0.5, 0.5, 0], ["Ag", "1c", 0.5, 0.5, 0.5], ["Bi", "2e", 0, 0, 0.2578], ["Bi", "2f", 0.5, 0.5, 0.2558], ["Bi", "2g", 0, 0.5, 0.4131], ["Bi", "2g", 0, 0.5, 0.9031]]}}, "notes_on_the_results": {"notes": ["No lower state came from starting with parallel or opposed spins."], "on_the_method": {"known_error": "On compounds with a large volume per atom in our tests, it missed measured formation enthalpies by 0.06 eV per atom and volumes by 1.7% on average. Its competing phases and elements may have used any of our builds. Put on one zero, their energies agreed within 0.13 meV per atom in nine of ten, but about one magnetic run in fifty ended in another state."}}, "run_times": {"relaxation_and_ground_state": ["The learned potential PET-MAD, first guess at the structure, which DFT may not use (15 atoms): 14 s on 4 vCPUs (AMD EPYC).", "Our DFT code, r²SCAN+rVV10 single point, 2 runs (15 atoms): 20 s (98 k-points, light settings) and 49 s (32 k-points, spin-polarised) on 4 vCPUs (Intel Xeon).", "Our DFT code, r²SCAN+rVV10 single point, 8 runs (15 atoms): from 11 s (256 k-points) to 27 s (98 k-points, spin-polarised, light settings) on 16 vCPUs, summing to 2.6 min.", "Our DFT code, r²SCAN+rVV10 relaxation, 2 runs (15 atoms): 25 s (98 k-points, 5 steps) and 51 s (256 k-points, 4 steps) on 16 vCPUs (Intel Xeon).", "Our DFT code, r²SCAN+rVV10 single point with band energies (15 atoms, 100 k-points, bands at 75 k-points): 29 s on 16 vCPUs (Intel Xeon).", "Our DFT code, r²SCAN+rVV10 single point with density of states (15 atoms, 50 k-points, 400-point k-mesh for the density of states): 20 s on 16 vCPUs (Intel Xeon).", "Our DFT code, r²SCAN+rVV10+SOC single point with density of states (15 atoms, 50 k-points, 400-point k-mesh for the density of states): 95 s on 16 vCPUs (Intel Xeon).", "Together these used 1.8 vCPU-hours."]}}